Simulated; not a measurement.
{"formula": "SrSbS3", "space_group": "Pnma", "property": "relaxed structure and formation energy", "method": {"name": "r²SCAN", "program": "dft", "known_error": "On compounds other than oxides and halides in our tests, it missed measured formation enthalpies by 0.06 eV per atom and volumes by 1.6% on average. Its competing phases and elements may have used any of our builds. Put on one zero, their energies agreed within 0.13 meV per atom in nine of ten, but about one magnetic run in fifty ended in another state."}, "notes": ["A learned potential took the relaxation's first steps, and DFT finished it. No distortion of lower symmetry was looked for, except any that an order of spins or orbitals brings, so the crystal may be unstable against one.", "The values with spin–orbit coupling rest on a further run, with no atom moved. All the others leave it out.", "The hull is built from a list of measured and predicted phases of these elements, in the same method. Most of those were relaxed by a learned potential and then loosely by DFT, which in a few left the potential's cell as it was.", "The states at the Fermi level are averaged over about 0.1 eV.", "A label such as S1 counts that element's sites, in the structure's order."], "structure": {"cell": {"a": 8.065, "b": 4.016, "c": 14.415}, "sites": [["Sr", "4c", 0.0898, 0.25, 0.1755], ["Sb", "4c", 0.3315, 0.25, 0.936], ["S", "4c", 0.1916, 0.25, 0.7833], ["S", "4c", 0.3547, 0.25, 0.5003], ["S", "4c", 0.4695, 0.25, 0.1147]], "relaxed_in": "r²SCAN", "before_relaxation": {"source": "a calculated one from the Alexandria database", "space_group": "Pnma", "cell": {"a": 8.048, "b": 4.048, "c": 14.549}, "sites": [["Sr", "4c", 0.0903, 0.25, 0.1772], ["Sb", "4c", 0.3287, 0.25, 0.9361], ["S", "4c", 0.1896, 0.25, 0.782], ["S", "4c", 0.3611, 0.25, 0.4994], ["S", "4c", 0.4702, 0.25, 0.1134]]}}, "values": {"formation_energy_eV_per_atom": -1.117, "energy_above_hull_meV_per_atom": 68, "cohesive_energy_eV_per_atom": 3.76, "band_gap_eV": 0.0, "states_at_fermi_level_per_eV_per_atom": 0.25, "unenhanced_sommerfeld_coefficient_mJ_per_K2_per_mol_of_atoms": 0.59, "density_g_per_cm3": 4.35, "volume_Å3_per_atom": 23.34, "magnetic_order": "none", "formation_energy_with_spin_orbit_eV_per_atom": -1.112, "band_gap_with_spin_orbit_eV": 0.0, "states_at_fermi_level_with_spin_orbit_per_eV_per_atom": 0.25, "dimensions_of_bonding": 3, "is_polar": false, "nearest_neighbours_Å": {"Sb–S": 2.47, "Sr–S": 3.09}, "neighbours": {"Sr": "9 S at 3.09 to 3.26 Å", "Sb": "6 S (1 at 2.47, 4 at 2.67 and 1 at 2.81 Å) [SbS₆ octahedron, uneven bonds, angles 82 to 97°]", "S1": "1 Sb at 2.47 Å and 4 Sr at 3.09 Å", "S2": "2 Sb at 2.67 Å (97° apart) and 3 Sr (1 at 3.16 and 2 at 3.26 Å)", "S3": "3 Sb (2 at 2.67 and 1 at 2.81 Å) and 2 Sr at 3.18 and 3.19 Å"}, "shortest_distances_of_other_pairs_Å": {"Sb–Sb": 3.85, "Sr–Sb": 3.97}, "lowest_mixture_of_other_formulas": [{"formula": "Sr6Sb6S17", "space_group": "P2_12_12_1", "share_of_atoms": 0.967, "formation_energy_eV_per_atom": -1.227, "structure_is_from": "the Materials Project"}, {"formula": "S", "share_of_atoms": 0.033}], "energy_above_that_mixture_meV_per_atom": 68}, "notes_on_the_results": {"notes": ["Through its 9 S, Sr shares faces with 4 Sr and 1 Sb, edges with 2 Sr and 4 Sb, and corners with 4 Sr and 5 Sb. Through its 6 S, Sb shares a face with 1 Sr, edges with 4 Sr and 4 Sb, and corners with 5 Sr.", "The formation energy is relative to fcc Sr (ferromagnetic in r²SCAN, unlike the real metal; the moments lower that metal by about 8 meV per Sr atom), rhombohedral Sb and orthorhombic S₈.", "Another structure of this formula, one built by analogy with a form of SrPS₃, in space group P2_1/c, lies 84 meV per atom above the crystal.", "No moments survive from a start with parallel spins.", "Its electrons could fill whole bands, but these overlap the next by at least 1.16 eV."]}, "run_times": {"relaxation_and_ground_state": ["The learned potential PET-MAD, first guess at the structure, which DFT may not use (20 atoms): 12 s on 4 vCPUs (Intel Xeon).", "r²SCAN single point, 2 runs (20 atoms): 31 s (72 k-points, light settings) and 54 s (24 k-points, spin-polarised) on 4 vCPUs (Intel Xeon).", "r²SCAN single point, 2 runs (20 atoms): 15 s (72 k-points, spin-polarised, light settings) and 22 s (198 k-points) on 16 vCPUs (Intel Xeon).", "r²SCAN relaxation, 2 runs (20 atoms): 19 s (84 k-points, 6 steps) and 37 s (198 k-points, 5 steps) on 16 vCPUs (Intel Xeon).", "r²SCAN single point with band energies (20 atoms, 112 k-points, bands at 112 k-points): 54 s on 16 vCPUs (Intel Xeon).", "r²SCAN single point with density of states (20 atoms, 42 k-points, 336-point k-mesh for the density of states): 22 s on 16 vCPUs (Intel Xeon).", "r²SCAN+SOC single point with density of states (20 atoms, 42 k-points, 336-point k-mesh for the density of states): 65 s on 16 vCPUs (Intel Xeon).", "Together these used 69 vCPU-minutes."]}}